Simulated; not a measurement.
{"formula": "WMo", "space_group": "Cmmm", "property": "phonon-limited electrical resistivity", "method": {"name": "Harmonic phonons and their coupling to the electrons by linear response in r²SCAN, without spin–orbit coupling, and then the Boltzmann equation, whose result our own script scales to the converged plasma energy", "program": "dft", "known_error": "In our tests it gave 0.35 to 1.6 times the measured resistivities of 37 compounds, and typically 0.85 times."}, "notes": ["W and Mo are ordered here on sites with like surroundings, over which a real sample may mix them at random. The resistivity is the ordered model's. Scattering by disorder is left out, and can far outweigh the phonons', so the disordered alloy's may be many times higher.", "The mesh of phonons stands for a supercell 13 Å wide. The electrons' smearing of 0.4 eV, with which the phonons were calculated, can hide a weak charge-density wave. For the sums over the Fermi surface, the phonons and their coupling were interpolated onto a much denser mesh.", "The resistivity that is given without an axis is the inverse of the conductivity's mean over directions, the mean free path is a mean too, and the plasma energy a root mean square.", "Spin–orbit coupling is left out, which may matter with W.", "In our tests on 20 superconductors, λ in r²SCAN was typically 1.5 times the value inferred from experiment."], "caution": "Some of these results are doubtful; see the notes after them.", "structure": {"cell": {"a": 3.159, "b": 4.471, "c": 4.468}, "sites": [["W", "2a", 0, 0, 0], ["Mo", "2c", 0.5, 0, 0.5]], "relaxed_in": "r²SCAN", "starting_structure": "a calculated one from the Materials Project"}, "values": {"resistivity_300K_microohm_cm": 5.3, "resistivity_by_axis_300K_microohm_cm": {"a": 5.4, "b": 5.3, "c": 5.3}, "resistivity_rise_300K_percent_per_K": 0.38, "resistivity_77K_microohm_cm": 0.62, "resistivity_of_8nm_wire_along_best_of_three_axes_300K_microohm_cm": 14, "current_weighted_mean_free_path_300K_nm": 16, "drude_lifetime_300K_fs": 15, "electronic_thermal_conductivity_by_wiedemann_franz_300K_W_per_m_K": 140, "plasma_energy_eV": 7.9, "plasma_energy_by_axis_eV": {"a": 7.9, "b": 8.0, "c": 7.9}, "root_mean_square_fermi_speed_1e6_m_per_s": 0.91, "states_of_both_spins_at_fermi_level_per_eV_per_atom": 0.46, "electron_phonon_coupling_lambda": 0.33, "transport_electron_phonon_coupling": 0.32, "phonon_energy_below_which_half_of_the_transport_coupling_lies_meV": 22, "phonon_energy_below_which_half_of_the_resistivity_at_77K_lies_meV": 20}, "ground_state": {"method": "r²SCAN", "program": "dft", "energy_above_hull_meV_per_atom": 7, "magnetic_order": "none"}, "notes_on_the_results": {"notes": ["In μΩ cm, the resistivity is 1207 times the transport coupling, λ_tr, over the square of the plasma energy in eV, times 0.94 for how fully 300 K excites the phonons, and times 0.93 for the rest: the current favours the states that scatter least, and the bands change within kT of the Fermi level. The rise with temperature and the value at 77 K are by Ziman's formula, which at 77 K lay 10 to 80% above the full Boltzmann equation in our tests.", "The wire is a square one along b, the best of three directions at right angles, whose walls scatter every electron diffusely. Wires in other directions may differ: in our two tests on cubic metals, they gave up to 7% more in NiAl, and about twice as much in ReO₃.", "The mean free path isn't scaled to the converged plasma energy, and its convergence with the mesh for the Fermi surface wasn't checked. With an eighth of the points on the mesh for the Fermi surface, the resistivity comes out 1% higher, and the wire's differs by 3%. The full mesh's density of states is within 3% of the converged one. The phonons' own mesh wasn't refined. The phonons were calculated directly at none of the wavevectors that would double the primitive cell, so an instability there could be missed.", "The remaining notes are on the crystal's structure and ground state.", "The crystal lies 7 meV per atom above another structure of this formula, one from OQMD in space group Pm-3m."]}, "run_times": {"this_property": ["r²SCAN single point (2 atoms, 288 k-points): 3 s on 4 vCPUs (Intel Xeon 6975P-C).", "r²SCAN relaxation (2 atoms, 2,916 k-points, 5 steps): 16 s on 4 vCPUs (Intel Xeon Platinum 8488C).", "r²SCAN relaxation (2 atoms, 6,912 k-points, 4 steps): 3 s on one H100 GPU.", "r²SCAN DFPT electron–phonon coupling with its ground state, Boltzmann resistivity and Eliashberg equations (2 atoms, 1,701 k-points, 63-point q-mesh, 32,256-point fine k- and q-mesh): 4.4 h on 16 vCPUs (Intel Xeon).", "Together these used 70 vCPU-hours and 3 s of an H100."]}}